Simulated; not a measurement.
{"formula": "Dy2O3", "space_group": "Ia-3", "property": "point defect", "of": {"defect": "F on O's site"}, "method": {"name": "HSE06 supercell at one k-point, with the atoms relaxed from where r²SCAN left them after a search in PBEsol, and corrected for its size, with r²SCAN's changes of energy in a larger supercell of 160 atoms", "program": "VASP 6.6.1, with our DFT code for the band gap and the permittivities, and pydefect 0.10.1 for the correction", "known_error": "Twenty donors' levels were 0.13 eV from measured ones on average, but the eight deeper than 0.1 eV were 0.3 off and the worst 1.2; those tests had no larger supercell and no relaxation in the hybrid."}, "notes": ["Only the nearest neighbours are listed, so longer bonds may be left out.", "The remaining notes are on the crystal's structure and ground state.", "Dy is calculated as trivalent, with its 4f electrons held in the core, so their moment and levels are left out. Its PAW file is pslibrary's, regenerated with an added f projector that was set by agreement with VASP.", "The gap in r²SCAN is usually too narrow, but the 4f levels that are left out, above all Pr's and Tb's, can really lie inside a wide gap, and make the real one narrower still."], "caution": "Some of these results are doubtful; see the notes after them.", "structure": {"cell": {"a": 10.598}, "sites": [["Dy", "8a", 0, 0, 0], ["Dy", "24d", 0.2825, 0, 0.25], ["O", "48e", 0.0986, 0.141, 0.6295]], "relaxed_in": "r²SCAN", "starting_structure": "a calculated one from the Materials Project"}, "values": {"host_band_gap_eV": 5.48, "stable_charges": [1, 0], "further_charges_may_be_stable": true, "transition_levels": [{"charges": "+1/0", "above_valence_band_eV": 5.03, "below_conduction_band_eV": 0.45}], "capture_of_a_carrier": {"charge_before": 0, "captures": "hole", "zero_phonon_line_eV": 5.03, "relaxation_energy_eV": 1.22, "mean_phonon_energy_meV": 47, "huang_rhys_factor": 25.7, "classical_barrier_to_nonradiative_capture_eV": 2.98, "emission_peak_if_radiative_eV": 3.81, "emission_width_at_300_K_eV": 0.66}}, "ground_state": {"method": "r²SCAN", "program": "our DFT code", "energy_above_hull_meV_per_atom": 0, "magnetic_order_without_4f_moments": "none"}, "notes_on_the_results": {"notes": ["Charges from +1 to −1 were calculated, in a supercell of 80 atoms whose images lie 10.6 Å apart. There, at one mean-value k-point, away from Γ, VASP relaxed 14 defect structures with PBEsol, and then, with r²SCAN, the best at each charge that the defect held. A relaxation stops, often at its first step in the second functional, once it is predicted to gain under 4 meV more in the first or 8 meV in the second, and that gain is counted. One that runs out of steps may have up to 50 meV left. The size correction (after Kumagai and Oba) uses a static permittivity of 12.8.", "VASP then relaxed the perfect cell and four of the defect's structures in HSE06, on the same lattice. The perfect cell's atoms moved by up to 0.01 Å, which gained 0.01 eV, and the defect's structures were given the same moves beforehand. The valence-band top is the perfect cell's highest level, moved by r²SCAN's step from its k-point to the true top, and the gap of 5.5 eV is HSE06's by our DFT code. The 4f electrons of Dy are held in the core, so any band edge, level or trapping that they would bring is left out.", "With r²SCAN, VASP also relaxed the states that are stable or nearly so in a larger supercell, of 160 atoms whose images lie 15.0 Å apart, and corrected them likewise. That changed their energies by 0.00 eV at +1, −0.01 eV at 0 and +0.01 eV at −1. HSE06 wasn't run in that cell, and its energies at those charges are given the same changes.", "As the Fermi level rises through the gap, the defect's charge goes from +1 to 0. (+1/0) lies 5.03 eV above the valence-band top and 0.45 eV below the conduction-band bottom. No negative state was found to be stable in the gap (but no starting structure put a second electron into the first one's distortion).", "Counting from the valence-band top, the study from r²SCAN's energies, in the same gap, has (+1/0) at 4.83 eV. That study's energy at a charge of 0 isn't plain r²SCAN's, whose self-interaction tends to spread a carrier. The trapped electron's energy is taken from its orbital, as calculated in the same structure without that carrier. Not all of that study's levels are settled.", "At a charge of +1, it has 4 Dy at 2.35 to 2.48 Å and 2 O at 2.87 Å, where O had 4 Dy at 2.25 to 2.33 Å and 2 O at 2.92 Å. At a charge of 0, with one unpaired electron and 78% of the atoms' spin on four Dy, it has 4 Dy at 2.33 to 2.59 Å, where O had 4 Dy at 2.25 to 2.33 Å.", "The defect's own relaxation in HSE06 gained 0.00 eV at +1, 0.02 eV at 0 and 0.02 eV at −1. With self-interaction taken out, the study in r²SCAN traps an electron 0.65 eV from the conduction-band bottom, at a charge of 0. Methods can differ by half an eV or more on such a carrier, even on one structure.", "At a charge of 0 the defect can capture a hole from the valence-band top, which frees 5.03 eV. The atoms then move, by 3.8 amu^½ Å in mass-weighted distance, and give 1.22 eV to phonons, so the emission peaks at 3.81 eV. Of that relaxation, 0.23 eV is the correction for the cell's size, mostly for the ions' polarisation beyond it. The motion and its forces are only those within the cell. By the forces that set off that motion, the phonons' mean energy is 47 meV, and so the Huang–Rhys factor is 26. That makes the band 0.57 eV wide at half its height in the cold, and 0.66 eV at 300 K. The two states' parabolas cross 3.0 eV up, which is the classical barrier to capture without light. Any error in HSE06's gap passes into these energies. Stiff modes rule the phonons' mean energy, so the Huang–Rhys factor is a lower bound. In our one test, HSE06 put the emission of C in GaN 0.6 eV too low.", "HSE06 often makes so wide a gap too narrow, by a few tenths of an eV or, in the widest, by over 2 eV, so levels may lie further from one edge or both than is given, and one just inside the true gap may be missed.", "The remaining notes are on the crystal's structure and ground state.", "Only estimates put some other structures of this formula higher, so one may still be lower. They rest partly on a stored DFT result in VASP's r²SCAN+rVV10, shifted by a fit to the scale of our DFT code's r²SCAN, and partly on a structure that a learned potential relaxed, and DFT didn't."]}, "run_times": {"this_property": ["Our DFT code, r²SCAN single point (40 atoms, 3×3×3 k-mesh): 10 s on 4 vCPUs (AMD EPYC).", "Our DFT code, HSE06 single point with band energies (40 atoms, 2×2×2 k-mesh, bands at 2 k-points): 2.6 min on 16 vCPUs (AMD EPYC).", "Our DFT code, r²SCAN single point with band energies (40 atoms, 32 k-points, bands at 4 k-points): 18 s on 4 vCPUs (AMD EPYC).", "Our DFT code, r²SCAN DFPT Γ-point phonons, permittivity and Born charges with their ground state (40 atoms, 3×3×3 k-mesh): 9.3 min on 16 vCPUs (AMD EPYC).", "pydefect, finite-size charge corrections, 23 runs: 2 to 4 s each on 4 vCPUs, summing to 56 s.", "Its runs, timed or not, include those on the perfect crystal, and the semilocal search for the defect's structures."]}}